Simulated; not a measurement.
{"formula": "KLiHfF6", "space_group": "P-31c", "property": "band gap", "method": {"name": "HSE06, without phonons or spin–orbit coupling, but for the values that name the coupling", "program": "dft"}, "notes": ["The change that spin–orbit coupling makes to the gap is from HSE06 made self-consistent with it."], "values": {"band_gap_eV": 9.77, "gap_type": "indirect", "valence_top_at": "M", "conduction_bottom_at": "Γ", "least_direct_gap_eV": 9.83, "least_direct_gap_at": "Γ", "band_gap_with_spin_orbit_eV": 9.77, "least_direct_gap_with_spin_orbit_eV": 9.81}, "structure": {"cell": {"a": 5.361, "c": 11.434}, "sites": [["K", "2b", 0, 0, 0], ["Li", "2c", "1/3", "2/3", 0.25], ["Hf", "2d", "2/3", "1/3", 0.25], ["F", "12i", 0.0048, 0.3788, 0.6523]], "relaxed_in": "r²SCAN", "starting_structure": "a calculated one from the Alexandria database"}, "ground_state": {"method": "r²SCAN", "program": "dft", "energy_above_hull_meV_per_atom": 31, "band_gap_eV": 8.43, "band_gap_with_spin_orbit_eV": 8.43, "magnetic_order": "none"}, "notes_on_the_results": {"on_the_method": {"known_error": "In our tests on 19 halides to which it gave over 6 eV, HSE06 was 2 eV narrower than the measured gap on average."}}, "run_times": {"this_property": ["HSE06 single point with band energies, 2 runs (18 atoms, bands at 1 k-point): 24 s (32 k-points) and 29 s (18 k-points) on 16 vCPUs (Intel Xeon).", "HSE06+SOC single point with band energies (18 atoms, 18 k-points, bands at 1 k-point): 37 s on 32 vCPUs (AMD EPYC).", "Together these used 34 vCPU-minutes."]}}